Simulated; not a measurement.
{"film": "amorphous In–Ga oxide (In:Ga = 1:1)", "defect": "one H in an oxygen vacancy", "method": "Plane-wave PAW DFT in VASP 6.6.1, with the potentials In_d, Ga_d_GW, Zn, O and H, at 450 eV, in a periodic amorphous cell of about 72 metal atoms, made self-consistent at the one k-point (¼, ¼, ¼). Each run begins with a rough one in PBEsol, which in a charged cell gives a BRMIX warning, as it starts from neutral atoms. Every run is a single point at a structure that r²SCAN relaxed in our DFT code, in a cell that a learned potential had quenched. A defect's structure is a minimum from a search about one site. It needn't be the lowest there, nor its charge the stable one. The cell has one defect for about 100 O, and a uniform background cancels any charge. Its O are matched to the perfect film's by the least movement, which also names any vacant site, and a distance from the defect is from the nearest of that site and its H. r²SCAN and LAK are meta-GGAs, and HSE06 is a screened hybrid. A quadrupole coupling, as NMR sees it, is C_Q = eQV_zz/h, where V_zz is the largest principal value in size of the electric field gradient at the nucleus, with the atoms at rest and no spin. η is that tensor's asymmetry, from 0 to 1, and near 1 the sign of C_Q means little. Q is 2.85783 for ²H, −25.58 for ¹⁷O, 772 for ¹¹⁵In, 107 for ⁷¹Ga and 122 for ⁶⁷Zn, in mb (Pyykkö, Mol. Phys. 116, 1328, 2018), the last good to 8%. The cores are frozen, so their polarisation is left out. The atoms described are any H, any hydroxyl's O, the nearest metal to any H on metal and, where electrons are trapped, the nearby metal or pair of metals whose spheres gain most s electrons in r²SCAN. Beside an H, those must also match the metals that hold the electrons in our DFT code. If that leaves no O or no metal, the most changed one is added, which is that within 4 Å whose 1s level the defect moves most, up or down. In, Ga and Zn count as bonded to O within 2.65, 2.35 and 2.5 Å, and to H within 2.45, 2.2 and 2.25, and H to O within 1.3.", "film's_making": "The film is modelled by 8 cubic, periodic and stoichiometric cells of 180 atoms, with no surface and no hydrogen of their own. A learned potential cooled each from a melt, at 10 K/ps from 1,900 to 700 K, at no pressure. r²SCAN relaxed the cells to zero pressure, though a cube keeps a shear stress of about 1 GPa, and aged them: it put a vacancy (neutral, and +2) or a proton at each O, or a hydride beside each metal atom, relaxed, undid that and relaxed again, and kept any form that was over 0.04 eV lower with no O–O or metal–metal bond. A wider search can still find lower ones. A sputtered or ALD film isn't made so, and its structure may differ.", "known_errors": "Against PySCF's r²SCAN with all electrons in 11 small molecules, the gradients at In, Ga and Zn were on average 10 to 12% too small with the usual potentials, and 2 to 4% with semicore ones, which free the next s and p shells. With either they were about 4% too small at O, and 3% too large at H. In four cells of amorphous InGaZnO₄, semicore potentials raised In's by 10%, Ga's by 9% and Zn's by 4%. No value here is corrected for that. In five defects' cells with the usual potentials, a cutoff of 600 eV or four k-points moved an element's in r²SCAN by under 1% on average. No larger cell was tried, and no second code has repeated a film.", "lab_check": "Against seven measured couplings of Zn, Ga and O in crystalline oxides and hydroxides, r²SCAN's median miss was 20%, which misses our bar of 15%, LAK's 20% and HSE06's 18%. r²SCAN's were 20 to 26% too small at three Ga, 43% at the one Zn, and up to 17% too large at three O. With semicore potentials, which we tried afterwards, its median miss was 18%. We found none at In or H, or in a film.", "series": "Quadrupole couplings: single H atoms in oxygen vacancies in amorphous In–Ga oxide (In:Ga = 1:1)", "cell": {"name": "cell 2, site 170, from a later search", "atoms_with_no_defect": "In36 Ga36 O108", "side_Å": 13.21, "film's_density_g/cm³": 6.02}, "charge": "−1", "hydrogen_is": "H on metal", "metals_about_the_vacant_site_in_the_perfect_film": "In2Ga", "atoms_within_4_Å_of_the_defect_or_described_below,_by_their_numbers_in_this_cell,_xyz_in_Å": "the vacant site: 0.88 -0.09 0.75; H 179: 0.00 0.00 0.00; Ga 70: 0.91 -0.81 2.06; In 11: 2.55 0.32 0.36; In 30: -1.12 1.09 0.91; Ga 66: 0.33 0.90 -2.08; O 149: -0.50 0.14 2.75; O 117: -1.37 1.49 -1.44; O 78: 0.40 -0.93 -2.29; O 134: -2.36 -0.62 0.82; O 89: 1.62 1.74 -1.02; O 146: -0.04 -2.50 1.84; O 140: -0.04 2.82 1.30; O 107: 2.09 -0.96 3.58; Ga 45: 1.87 -1.93 -1.74; Ga 36: -1.91 -2.17 1.58; O 106: 3.32 -0.89 -1.36; O 116: 3.51 -2.13 1.25; O 81: 1.54 -3.35 -0.67; In 5: 0.85 3.61 -0.42; O 173: 4.27 1.46 0.79; In 13: -3.85 0.15 -0.36; O 95: -2.07 -3.31 0.05; O 76: -3.27 1.97 0.92", "about_this_form": ["A wider search in r²SCAN has since found a lower form at this site and charge.", "In r²SCAN this form's highest filled level lies over the conduction edge or within 0.3 eV of it, so in a larger cell the band may take its electrons.", "Its H is bonded as at charge +1, and metals nearby trap the two further electrons. Except in Ga-rich films with no In, such forms nearly always lie over their site's form at +1 in HSE06, even with the Fermi level at the conduction edge."], "nuclei": [{"nucleus": "²H of atom 179", "is": "an H on metal", "neighbours_(and_how_many_O_each_metal_has)": "In at 1.81 Å (5 O); nearest O at 2.48 and 2.50 Å", "C_Q_MHz": {"r²SCAN": 0.043, "LAK": 0.045, "HSE06": 0.044}, "η": {"r²SCAN": 0.32, "LAK": 0.33, "HSE06": 0.34}}, {"nucleus": "¹⁷O of atom 149", "is": "the most changed O within 4 Å", "neighbours_(and_how_many_O_each_metal_has)": "Ga at 1.84 Å (3 O), In at 2.15 Å (6 O), In at 2.16 Å (5 O)", "from_the_defect_Å": 2.44, "in_the_perfect_film": "Ga at 1.85 Å (4 O), In at 2.18 Å (6 O), In at 2.23 Å (6 O), Ga at 2.35 Å (5 O)", "moved_from_there_Å": 0.64, "in_the_perfect_film_in_r²SCAN": {"C_Q_MHz": -2.04, "η": 0.31}, "C_Q_MHz": {"r²SCAN": 4.33, "LAK": 4.1, "HSE06": 4.55}, "η": {"r²SCAN": 0.93, "LAK": 0.92, "HSE06": 0.92}}, {"nucleus": "¹¹⁵In of atom 30", "is": "the nearest metal to an H on metal", "neighbours": "O at 2.07, 2.12, 2.16, 2.33 and 2.40 Å; H at 1.81 Å; nearest metal Ga at 3.01 Å", "from_the_defect_Å": 1.81, "in_the_perfect_film": "O at 2.04, 2.09, 2.21, 2.23, 2.27 and 2.40 Å; nearest metal Ga at 2.94 Å", "moved_from_there_Å": 0.11, "in_the_perfect_film_in_r²SCAN": {"C_Q_MHz": -349, "η": 0.42}, "C_Q_MHz": {"r²SCAN": -191, "LAK": -190, "HSE06": -199}, "η": {"r²SCAN": 0.92, "LAK": 0.94, "HSE06": 0.94}}, {"nucleus": "¹¹⁵In of atom 11", "is": "a metal with a share of the trapped electrons", "neighbours": "O at 2.11, 2.19 and 2.24 Å; nearest metal Ga at 2.62 Å", "from_the_defect_Å": 1.77, "in_the_perfect_film": "O at 2.05, 2.06, 2.13, 2.17 and 2.20 Å; nearest metal Ga at 3.07 Å", "moved_from_there_Å": 0.32, "s_electrons_gained_in_r²SCAN": 0.18, "in_the_perfect_film_in_r²SCAN": {"C_Q_MHz": -144, "η": 0.61}, "C_Q_MHz": {"r²SCAN": -323, "LAK": -337, "HSE06": -345}, "η": {"r²SCAN": 0.41, "LAK": 0.39, "HSE06": 0.4}}, {"nucleus": "⁷¹Ga of atom 70", "is": "a metal with a share of the trapped electrons", "neighbours": "O at 1.84, 1.92 and 1.96 Å; nearest metal In at 2.62 Å", "from_the_defect_Å": 1.5, "in_the_perfect_film": "O at 1.81, 1.85, 1.85 and 1.86 Å; nearest metal Ga at 2.85 Å", "moved_from_there_Å": 0.45, "s_electrons_gained_in_r²SCAN": 0.06, "in_the_perfect_film_in_r²SCAN": {"C_Q_MHz": 11.2, "η": 0.23}, "C_Q_MHz": {"r²SCAN": -19.5, "LAK": -20.9, "HSE06": -20.3}, "η": {"r²SCAN": 0.2, "LAK": 0.2, "HSE06": 0.2}}], "other_atoms_within_4_Å": {"columns": "the atom (and its neighbours), its distance from the defect in Å, C_Q in MHz in the perfect film in r²SCAN, the same here in r²SCAN, LAK and HSE06, and η here in r²SCAN", "rows": ["Ga 66 (4 O) 2.29 18.0 8.1 8.1 8.3 0.47", "O 117 (InGa2) 2.48 4.17 3.93 3.57 4.15 0.42", "O 78 (InGa2) 2.50 4.93 5.29 4.94 5.52 0.12", "O 134 (In2Ga) 2.58 -4.58 -6.11 -5.82 -6.31 0.91", "O 89 (In2Ga) 2.59 5.48 5.56 5.27 5.76 0.20", "O 146 (In2Ga2) 2.81 4.36 4.23 3.94 4.41 0.28", "O 140 (In2Ga) 3.10 5.91 5.50 5.08 5.80 0.24", "O 107 (Ga3) 3.20 5.94 5.06 4.72 5.28 0.52", "Ga 45 (4 O) 3.20 21.4 23.2 23.3 24.2 0.32", "Ga 36 (4 O, was 5 O) 3.29 -23.3 -17.9 -18.0 -18.7 0.98", "O 106 (In3Ga, was In2Ga) 3.33 4.89 3.91 3.69 4.07 0.54", "O 116 (In2Ga) 3.37 4.81 -3.04 -2.89 -3.21 0.93", "O 81 (In2Ga) 3.62 5.23 4.03 3.78 4.19 0.57", "In 5 (5 O) 3.73 185 233 230 245 0.62", "O 173 (In2Ga) 3.74 5.77 5.87 5.42 6.15 0.41", "In 13 (5 O) 3.87 -255 296 291 310 0.88", "O 95 (InGa2) 3.90 5.72 5.87 5.47 6.09 0.31", "O 76 (In3Ga) 3.93 3.11 3.10 2.95 3.22 0.75"]}, "run_times": ["r²SCAN ground state, with core levels and field gradients, in VASP, 2 runs (180 atoms): 407 to 791 s each on 16 vCPUs (AMD EPYC).", "LAK ground state, with core levels and field gradients, in VASP (180 atoms): 1,023 s on 16 vCPUs (AMD EPYC).", "HSE06 ground state, with core levels and field gradients, in VASP (180 atoms): 3,179 s on 16 vCPUs (AMD EPYC)."]}